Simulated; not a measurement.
{"formula": "YCrSi2", "space_group": "Cmcm", "property": "magnetic moments under pressure", "method": {"name": "r²SCAN, from cells of slightly less and more volume with the shape and atoms relaxed, at 0 K", "program": "dft", "known_error": "In our tests of r²SCAN on three strongly magnetic metals, the net moment's fall with pressure was within 12% of the measured one in two of them, but three times too small in YFe₂, and in 29 crystals whose d ln m/d ln V was 1 or more, another meta-GGA found no magnetic order in half, and typically differed by a factor of two in the rest."}, "notes": ["The remaining notes are on the crystal's structure and ground state.", "r²SCAN puts the magnetic metals Cr, Fe and Co too low in energy beside many of their compounds, so one that has been made can seem unstable, most of all where that element is among its competing phases.", "r²SCAN can give a metal moments that are too large, or that the real one lacks, and can choose the wrong order."], "caution": "The crystal's structure or ground state is in some doubt; see the notes after the results.", "structure": {"cell": {"a": 4.013, "b": 17.446, "c": 4.049}, "sites": [["Y", "4c", 0, 0.0984, 0.25], ["Cr", "4c", 0, 0.7491, 0.25], ["Si", "4c", 0, 0.3322, 0.25], ["Si", "4c", 0, 0.4673, 0.25]], "relaxed_in": "r²SCAN", "starting_structure": "a guess, made by putting other elements into a known structure and scaling its cell"}, "values": {"log_moment_slope_with_log_volume": 1.22, "hydrostatic_bulk_modulus_GPa": 96.0}, "ground_state": {"method": "r²SCAN", "program": "dft", "energy_above_hull_meV_per_atom": 27, "magnetic_order": "antiferromagnetic"}, "notes_on_the_results": {"notes": ["With 2% less and more volume (steps of 0.02 in ln V), and the shape and atoms relaxed, in the same magnetic order, the pressure changes by +2.01 and −1.83 GPa, which is a bulk modulus of 96.0 GPa. Each 1% of volume changes a by 0.40%, b by 0.20% and c by 0.40%.", "The integral of the spin density's size, which is 0.91 μB per atom, changes by −2.50% when squeezed and by +2.39% when stretched, so d ln m/d ln V is 1.22.", "The remaining notes are on the crystal's structure and ground state.", "The crystal's relaxation moved far from the starting structure."]}, "run_times": {"this_property": ["r²SCAN relaxation in a fixed cell, 8 runs (16 atoms, 288 k-points, spin-polarised): from 19 s (2 steps) to 36 s (4 steps) on 16 vCPUs (AMD EPYC), summing to 3.6 min."]}}